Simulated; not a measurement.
{"fragment": "SiH3SiHSiH3", "formula": "Si3H7", "covered_by": "O*, 16 in the cell, or 12.9 a nm²", "face": "tetragonal WSi₂(112)", "about": "Part of a network of reactions for the thermal atomic layer deposition of WSi2 on itself. The slab was cut from the crystal at rev-vdW-DF2's lattice (a = 3.226, c = 7.858 Å), and is 8.4 Å thick, with its lowest 57% of atoms held and Si outermost. In rev-vdW-DF2 it had the lowest surface energy of 19 endings of 9 low-index faces that aren't polar, each in its smallest cell, at chemical potentials midway between those of the film's equilibria with its two neighbouring solids. In rev-vdW-DF2's tests of this slab with Cl, CO and an adatom, a finer k-mesh than the energies' moved an energy of adsorption by up to 0.005 eV (0.3%), a wider cell (where the site was the same) by 0.04 eV (2.4%), and more held layers by 0.09 eV (5.5%), where the percentages are of those energies' mean size. Its outer atoms shift off their symmetric places, in patterns that lie within 0.02 eV a cell of one another. The film is taken to be this form of the crystal, though it may grow in another, or be amorphous.", "method": "Plane-wave PAW DFT in our DFT code. rev-vdW-DF2 made the structures and vibrations, from starts that learned potentials proposed, and r²SCAN+rVV10, optB88-vdW and RPBE are single points on those structures. optB88-vdW is close kin to rev-vdW-DF2, so their agreement shows little. RPBE has no dispersion, so it binds large fragments too weakly, to the slab and to each other. A star marks what is adsorbed. Energies are electronic, with no zero-point energy unless they say so. PET-MAD ran with D3 dispersion. The slab is W24Si60, with its lowest 48 atoms held, in a cell of 1.24 nm² by 27.5 Å, with a dipole correction. Its k-mesh is 2×2 shifted for structures and 3×3 for energies, which are extrapolated from a Gaussian smearing of 0.2 eV. Each energy had a search for lower electronic states. rev-vdW-DF2's also tested for a magnet, and the other methods have spin only where it found one. In a bond or a structure the slab's atoms are marked (s) and the layer's (l), and z is from the slab's highest atom under the layer alone. Atoms count as bonded within 1.22 times the sum of their covalent radii plus 0.1 Å, and hollows of different stacking aren't told apart. Wavenumbers are with the slab held still, so by the reduced mass the stretch of a bond to one of its atoms is too low, by up to about half where that atom is much the lighter. The layer is held still too, so the stretch of a heavy atom's bond to one of its light atoms can be several times too low. The layer's copies are spectators, and whatever the equation names is added to them. Every structure has that same count, which stay whole on the slab but are arranged anew, and its energy is taken against the layer alone, as its own search arranged it, which needn't be the lowest way. What is added can squeeze the spectators into the rest of a small cell, which can cost more than on a wide face at this coverage. Only a metal atom that is added, bare or in a complex, may bond to spectators, and not if one of its ligands is their like. Any other bond to one counts as another species, and so as another step. Whether such a layer would form, or last at a process's temperature, isn't tested here.", "the_layer_alone_in_rev-vdW-DF2": {"copies_by_their_bonds": {"O to 2 Si": 12, "O to 2 Si and 1 W": 3, "O to 1 Si and 1 W": 1}, "copies_under_a_slab_atom": 3, "it_rebuilds_the_face": "It moves atoms of the slab by up to about 1.7 Å."}, "known_errors": ["Against 9 binding energies of H, O and small molecules on Ru, Rh and Ir, derived from measurements, the mean absolute error was 0.33 eV (29% of the mean size) in rev-vdW-DF2, 0.49 (43%) in r²SCAN+rVV10, 0.33 (29%) in optB88-vdW and 0.29 (25%) in RPBE. In rev-vdW-DF2, all of them were too strong. RPBE's error is mostly that of NH₃ and two alkanes, which it binds too weakly or not at all. In rev-vdW-DF2, 7 differences between them of over 0.2 eV (0.61 on average) were 25% off, and 100% had the right sign. So rev-vdW-DF2 missed our pass mark (0.2 eV and 25%, with differences under 50% off and 85% right in sign). Trends between faces are barely tested. No measured case had a halogen, a precursor or a large ligand, or was on Mo or a compound.", "That check is of clean faces. Among spectators only two values were checked, water's binding among O on Ru and CO's barrier to burning among O on Rh (with 0.44 of a layer, against the measured 0.5), and the mean absolute error was 0.18 eV (20% of the mean size) in rev-vdW-DF2, 0.33 (37%) in r²SCAN+rVV10, 0.18 (21%) in optB88-vdW and 0.27 (30%) in RPBE. These are too few for a pass.", "A lower arrangement may exist. A fragment that is no step's reactant has seldom had such a start.", "Of 161 random states and tops on covered faces, a search twice as long from another seed found one lower by over 0.1 eV for 29 (18%), by 1.12 eV at most, and only a higher one for 25. It found one for 1 of the 2 that had none.", "In 14 random cases with no spin in the narrower cells, VASP's r²SCAN+rVV10 gave the saddles' heights over their two ends within 0.008 eV of this program's on average (1.0% of their mean size), and 0.04 eV at worst."], "search": "The learned potential PET-MAD relaxed 124 starts, and then 64 changes to the lowest. Some were set aside, as it bonded to a spectator (28 starts); one of the slab's atoms left its site (10 starts); it broke up (6 starts). Another learned potential relaxed the lowest again. DFT relaxed 3 of the proposed structures.", "reaction": "3 SiH4(g) → SiH3SiHSiH3* + 2.5 H2(g)", "its_energy_eV": {"covered": {"rev-vdW-DF2": -0.44, "r²SCAN+rVV10": -0.39, "optB88-vdW": -0.62, "RPBE": 0.66, "range": "1.28 eV, 243% of their mean size (0.23 eV without RPBE)", "signs": "differ, but only by RPBE's"}, "clean": {"rev-vdW-DF2": -1.13, "r²SCAN+rVV10": -1.15, "optB88-vdW": -1.16, "RPBE": -0.31}}, "rise_from_the_clean_face_eV": {"rev-vdW-DF2": 0.69, "r²SCAN+rVV10": 0.76, "optB88-vdW": 0.54, "RPBE": 0.98, "range": "0.44 eV, 59% of their mean size (0.22 eV without RPBE)", "signs": "agree"}, "in_rev-vdW-DF2": {"bonded": "Si to 1 Si", "bonded_on_the_clean_face": "Si to 1 Si", "bonds_to_the_slab_Å": {"Si5–Si(s)": [2.42]}, "own_bonds_Å": {"Si1–H2": 1.49, "Si1–H3": 1.49, "Si1–H4": 1.5, "Si1–Si5": 2.36, "Si5–H6": 1.59, "Si5–Si7": 2.36, "Si7–H8": 1.5, "Si7–H9": 1.5, "Si7–H10": 1.49}, "bader_charge_e": 0.01, "bader_charges_e": {"Si1": 2.07, "Si5": 0.33, "Si7": 2.04}, "work_function_eV": {"the_layer_alone": 5.9, "with_it": 5.54}, "wavenumbers_cm-1": "49 64 68 108 132 162 204 226 235 407 443 475 500 520 548 692 821 847 872 900 906 928 930 1558 2133 2142 2149 2156 2168 2182", "to_the_nearest_spectators_Å": ["H6–O(l) 2.77", "Si7–O(l) 3.04", "Si1–O(l) 3.11"], "structure_Å": "Si1 0.00 0.00 3.31; H2 1.24 0.68 2.83; H3 -1.16 0.94 3.36; H4 0.25 -0.54 4.68; Si5 -0.46 -1.88 1.95; H6 0.95 -2.15 1.25; Si7 -0.86 -3.78 3.29; H8 -1.78 -4.74 2.60; H9 -1.54 -3.29 4.53; H10 0.41 -4.46 3.65; Si(s) -2.00 -1.83 0.09; O(l) 3.51 -1.32 0.64; O(l) 0.24 -4.57 0.57; O(l) -0.31 1.64 0.68"}, "notes_on_the_results": {"doubts": ["SiH3SiHSiH3*, with the layer, moves an atom of the slab by about 1.7 Å, so it doesn't simply lie on the face as that was cut."]}, "run_times": ["a search for a fragment's layers with the learned potential PET-MAD (113 atoms): 4,256 s on 16 vCPUs (AMD EPYC).", "anneals by molecular dynamics, and relaxations with a learned potential, and not DFT (100 atoms): 118 s on one shared H100.", "relaxations with a learned potential, and not DFT, 2 runs (100 to 110 atoms): 1 to 2 s each on one shared H100.", "rev-vdW-DF2 relaxation of a slab in our DFT code, 6 runs (100 to 110 atoms): 112 to 253 s each on 16 vCPUs (AMD EPYC, Intel Xeon).", "rev-vdW-DF2 single point on a slab in our DFT code, with a search for lower electronic states, 4 runs (100 to 110 atoms): 39 to 393 s each on 16 vCPUs (AMD EPYC, Intel Xeon).", "a search for a fragment's poses with the learned potential PET-MAD (94 atoms): 392 s on 16 vCPUs (AMD EPYC).", "a search for a fragment's poses among spectators with the learned potential PET-MAD (110 atoms): 1,001 s on 16 vCPUs (AMD EPYC).", "r²SCAN+rVV10 single point on a slab in our DFT code, with a search for lower electronic states, 2 runs (100 to 110 atoms): 160 to 675 s each on 16 vCPUs (AMD EPYC, Intel Xeon).", "optB88-vdW single point on a slab in our DFT code, with a search for lower electronic states, 2 runs (100 to 110 atoms): 50 to 97 s each on 16 vCPUs (AMD EPYC, Intel Xeon).", "RPBE single point on a slab in our DFT code, with a search for lower electronic states, 2 runs (100 to 110 atoms): 95 to 120 s each on 16 vCPUs (Intel Xeon).", "rev-vdW-DF2 force constants of an adsorbate by finite differences in our DFT code, 2 runs (110 atoms): 594 to 1,041 s each on 16 vCPUs (AMD EPYC, Intel Xeon)."]}